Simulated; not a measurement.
{"formula": "AcIrAsO", "space_group": "P4/nmm", "property": "electric field gradients and quadrupole couplings", "method": {"name": "r²SCAN", "program": "dft", "known_error": "These runs use's own PAW data, which differ from the ground state's."}, "notes": ["The gradients are for atoms at rest. Vzz is the tensor's principal value of largest size. A coupling is the size of eQVzz/h, for the isotope's tabulated quadrupole moment Q (Stone, IAEA, INDC(NDS)-0833, 2021).", "Spin–orbit coupling is left out, which can move the gradients at and beside Ir. In our tests it moved some heavy elements' by next to nothing, and Bi's in Bi₂Se₃ by over half.", "We haven't compared a gradient at Ac with measurement, so the known error doesn't cover it."], "caution": "Some of these results are doubtful; see the notes after them.", "structure": {"origin_choice": 2, "cell": {"a": 4.141, "c": 9.047}, "sites": [["Ac", "2c", 0.25, 0.25, 0.3546], ["Ir", "2a", 0.75, 0.25, 0], ["As", "2c", 0.25, 0.25, 0.85], ["O", "2b", 0.75, 0.25, 0.5]], "relaxed_in": "r²SCAN", "starting_structure": "a calculated one from the Alexandria database"}, "values": {"sites": {"Ac": {"Vzz_1e21_V_per_m2": 2.65, "asymmetry": 0.0}, "Ir": {"Vzz_1e21_V_per_m2": -1.06, "asymmetry": 0.0, "Vzz_axis": "along c", "isotope": "191Ir", "quadrupole_coupling_size_MHz": 20.8, "highest_NQR_line_MHz": 10.4}, "As": {"Vzz_1e21_V_per_m2": -7.38, "asymmetry": 0.0, "isotope": "75As", "quadrupole_coupling_size_MHz": 55.5, "highest_NQR_line_MHz": 27.8}, "O": {"Vzz_1e21_V_per_m2": 1.36, "asymmetry": 0.0, "isotope": "17O", "quadrupole_coupling_size_MHz": 0.844, "highest_NQR_line_MHz": 0.253}}}, "ground_state": {"method": "r²SCAN", "program": "dft", "energy_above_hull_meV_per_atom": 0, "magnetic_order": "none"}, "notes_on_the_results": {"notes": ["At Ir, a coarser mesh of k-points changes the gradient by 13%.", "By Löwdin's projections in the DFT code, Ir's d orbitals hold 8.06 electrons, and dxy + dx²−y² − (dxz + dyz)/2 − dz² is −0.18, with z along the axis of Vzz. These counts move charge from anions to cations, so they compare only between sites with like neighbours, and to about 0.03 electron. A positive imbalance makes Vzz more positive, but uneven p orbitals, which aren't counted, often outweigh it.", "The gradient at Ir is less sure than the known error says.", "At Ac, As and O, a coarser mesh of k-points may change the gradient by up to a quarter, or by 0.04 × 10²¹ V/m² where it is small."]}, "run_times": {"this_property": ["r²SCAN single point with electric field gradients (8 atoms, 2,560 k-points): 41 s on 4 vCPUs (Intel Xeon).", "r²SCAN single point with electric field gradients on a coarser k-mesh as a check (8 atoms, 1,210 k-points): 26 s on 4 vCPUs (Intel Xeon).", "r²SCAN single point (8 atoms, 576 k-points): 25 s on 4 vCPUs (Intel Xeon).", "Together these used 6.1 vCPU-minutes."]}}